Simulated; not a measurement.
{"formula": "MgTiRhAl", "space_group": "F-43m", "property": "lattice thermal conductivity", "of": {"temperature_K": 600}, "method": {"name": "the phonons' Boltzmann equation with three-phonon, four-phonon and isotope scattering, and wave-like tunnelling between branches, on forces from r²SCAN", "program": "The DFT code, phono3py 4.13 and FourPhonon 1.3, with our own scripts for the force constants", "known_error": "In our test of r²SCAN near 300 K on 44 crystals that are bonded in three dimensions, it lay typically 13% above single crystals' measured values and 50% above polycrystals', and one in ten was off by a factor of 2."}, "notes": ["The crystal is taken as perfectly ordered, and any mixing of its elements on one kind of site, as in a solid solution, would usually lower the conductivity, and greatly if their masses differ widely.", "The conductivity is a mean over directions, for the perfect lattice as it is at 0 K, whether or not that survives to this temperature.", "The force constants were fitted to the forces in 84 randomly displaced supercells, with Born charges found by perturbation theory with r²SCAN.", "The strongest bonds set the cubic forces' share, which says little of a loosely held atom.", "The carriers' medians are weighted by the heat that each mode carries, and that of the free path needn't be the product of the other two. These medians follow whichever modes still carry the heat, so more scattering can raise them.", "Branches are counted from the lowest at each wavevector.", "The phonons' mesh has 3,375 wavevectors, and a listed mode's share of the heat is that of all its equivalent wavevectors together. The modes nearest Γ also stand for the longer waves that the mesh misses, so their shares, and those of the lowest frequencies, depend on the mesh.", "Tunnelling between branches is in the conductivity, and is left out of the shares of the heat and of the medians.", "Wavevectors q are in the reciprocal axes of the conventional cell.", "The remaining notes are on the crystal's structure and ground state.", "In an intermetallic compound, boride, carbide or silicide of a transition metal, the gap in r²SCAN can be too wide as well as too narrow."], "values": {"conductivity_W_per_m_K": 5.7, "isotopically_pure_conductivity_W_per_m_K": 5.7, "conductivity_in_100_nm_grains_W_per_m_K": 4.5, "frequency_below_which_heat_is_carried_in_100_nm_grains_cm-1": {"50%": 96, "90%": 232}, "percent_of_heat_by_the_lowest_three_branches_in_100_nm_grains": 81, "lattice_thermal_diffusivity_mm2_per_s": 2.1, "isochoric_heat_capacity_MJ_per_m3_K": 2.66, "heat_carriers": {"median_free_path_nm": 17, "median_speed_km_per_s": 3.2, "median_lifetime_ps": 4.8, "percent_of_heat_capacity_that_carries_half_the_heat": 1.9}, "frequency_below_which_heat_is_carried_cm-1": {"50%": 83, "90%": 214}, "percent_of_heat_by_frequency_cm-1": {"0 to 50": 22, "50 to 100": 40, "100 to 150": 23, "150 to 200": 4, "200 to 250": 5, "250 to 300": 2, "over 300": 4}, "percent_of_heat_by_branch": {"1": 36, "2": 23, "3": 26, "4": 2, "5": 2, "6": 4, "7 to 12": 7}, "modes_that_carry_the_most_heat": [{"branch": 3, "at": "q = (1/5, 1/15, 1/15)", "equivalent_wavevectors": 24, "frequency_cm-1": 74, "speed_km_per_s": 6.0, "lifetime_ps": 11, "percent_of_heat": 4.6}, {"branch": 3, "at": "q = (1/15, 1/15, 1/15)", "equivalent_wavevectors": 8, "frequency_cm-1": 43, "speed_km_per_s": 6.8, "lifetime_ps": 17, "percent_of_heat": 4.2}, {"branch": 3, "at": "q = (2/15, 2/15, 0)", "equivalent_wavevectors": 12, "frequency_cm-1": 66, "speed_km_per_s": 6.1, "lifetime_ps": 15, "percent_of_heat": 3.4}, {"branch": 3, "at": "q = (2/15, 0, 0)", "equivalent_wavevectors": 6, "frequency_cm-1": 41, "speed_km_per_s": 5.5, "lifetime_ps": 26, "percent_of_heat": 3.0}, {"branch": 1, "at": "q = (1/5, 1/15, 1/15)", "equivalent_wavevectors": 24, "frequency_cm-1": 40, "speed_km_per_s": 4.0, "lifetime_ps": 11, "percent_of_heat": 2.0}, {"branch": 2, "at": "q = (1/5, 1/15, 1/15)", "equivalent_wavevectors": 24, "frequency_cm-1": 47, "speed_km_per_s": 4.0, "lifetime_ps": 9.6, "percent_of_heat": 1.8}, {"branch": 2, "at": "q = (1/15, 1/15, 1/15)", "equivalent_wavevectors": 8, "frequency_cm-1": 20, "speed_km_per_s": 3.2, "lifetime_ps": 30, "percent_of_heat": 1.7}, {"branch": 1, "at": "q = (1/15, 1/15, 1/15)", "equivalent_wavevectors": 8, "frequency_cm-1": 20, "speed_km_per_s": 3.2, "lifetime_ps": 30, "percent_of_heat": 1.7}], "heat_capacity_weighted_anharmonic_linewidth_percent_of_frequency": 2.1, "cubic_forces_at_classical_thermal_displacements_percent_of_harmonic": 17, "four_phonon_percent_of_heat_carrying_phonons_scattering": 7, "tunnelling_percent_of_conductivity": 5}, "structure": {"cell": {"a": 6.227}, "sites": [["Mg", "4a", 0, 0, 0], ["Ti", "4c", 0.25, 0.25, 0.25], ["Rh", "4b", 0.5, 0.5, 0.5], ["Al", "4d", 0.75, 0.75, 0.75]], "relaxed_in": "r²SCAN", "starting_structure": "a calculated one from the Open Quantum Materials Database"}, "ground_state": {"method": "r²SCAN", "program": "dft", "energy_above_hull_meV_per_atom": 66, "magnetic_order": "none"}, "notes_on_the_results": {"notes": ["The conductivity would be 8% higher without four-phonon scattering, and 1% lower in the relaxation-time approximation.", "Our own correction for the longest sound waves, which phono3py's mesh samples poorly, gives 7% of the conductivity.", "The grains' walls are taken to scatter every phonon. The conductivity in grains includes 0.25 W/(m K) of tunnelling, which was calculated again with the walls' scattering added to the modes' widths.", "Tunnelling isn't calculated again for the mean values without four-phonon scattering and with one isotope of each element, but is held at 0.27 W/(m K).", "By the fitted force constants, the lowest optical mode at Γ is 180 cm⁻¹, with 48% of its kinetic energy on Rh, 23% on Mg and 20% on Ti; and the lowest mode of the waves that double the cell, at L, is 121 cm⁻¹, moving the atoms mostly across the wavevector, with 95% of its kinetic energy on Rh. A mode can be low because its atoms are heavy, so these shares needn't show which atom is held most loosely.", "A separate calculation of its harmonic spectrum, by frozen waves, found no imaginary mode at its own wavevectors."]}, "run_times": {"this_property": ["Drawing of randomly displaced supercells: 1 s on 4 vCPUs (AMD EPYC).", "r²SCAN single point, 84 runs: from 12 s (16 atoms, 3×3×3 k-mesh) to 71 s (32 atoms, 18 k-points) on 4 vCPUs (Intel Xeon), summing to 39 min.", "r²SCAN single point, 4 runs (32 atoms): from 7 s (24 k-points) to 27 s (36 k-points) on 16 vCPUs, summing to 56 s.", "r²SCAN DFPT permittivity and Born charges with their ground state (4 atoms, 7×7×7 k-mesh, further k-points of its own for the field's response): 11 s on 4 vCPUs (Intel Xeon).", "phono3py and FourPhonon, phonon Boltzmann transport with three-phonon scattering and randomly sampled four-phonon processes, after a fit of force constants to given forces (4 atoms, 3,375 three-phonon q-points): 1.7 min on 16 vCPUs (Intel Xeon).", "Together these used 3.3 vCPU-hours."]}}